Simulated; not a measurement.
{"formula": "Mn2AuC", "space_group": "R-3m", "property": "optical response and colour of a metal", "method": {"name": "r²SCAN", "program": "dft", "known_error": "In our tests on 21 metals, its reflectance near 633 nm missed the measured one by 4 percentage points in the median, but by 19 to 28 in copper, TiN and AuAl₂, and in an earlier test by 38 in VN."}, "notes": ["The spectrum is that of independent particles, without local fields or spin–orbit coupling. The free electrons' damping isn't calculated, but taken as 0.1 eV. The transitions between bands are smeared by 0.1 eV, and their lifetimes, which would smooth peaks and dips, are left out.", "A reflectance is a flat surface's at normal incidence, and the colour is that of its mirror reflection in daylight. They and ε are means over polarisations. The film is free-standing and has that mean ε, and the sunlight is AM1.5G. The sphere is far smaller than the wavelength, and a value for a range is a mean over photon energy. The dip is the lowest clear local minimum from 390 to 750 nm, and its place is only rough.", "r²SCAN puts the filled d bands of Au too high, so any transitions from them begin too low, in a true metal by some tenths of an eV. These are the figures of the magnetic order that is given, and can change much with that order. The plasma energy and colour can be far off if the moments are false.", "The lowest plasmon is taken as the first energy at which ε₁ rises through zero with an ε₂ under 2, or under 5 if that zero is sharp. The strongest peak of energy loss can lie far higher. Over 8 eV ε₁ often grazes zero, so the plasmon can be many eV wide, and another zero could have counted. Its energy hasn't been tested against measurement.", "The remaining notes are on the crystal's structure and ground state.", "r²SCAN can give a metal moments that are too large, or that the real one lacks, and can choose the wrong order."], "structure": {"cell": {"a": 2.947, "c": 19.571}, "sites": [["Mn", "6c", 0, 0, 0.2209], ["Au", "3a", 0, 0, 0], ["C", "3b", 0, 0, 0.5]], "relaxed_in": "r²SCAN", "starting_structure": "a calculated one from the Alexandria database"}, "values": {"unscreened_plasma_energy_of_free_electrons_eV": 2.27, "least_unscreened_plasma_energy_over_polarisations_eV": 1.53, "polarisation_of_plasmon_and_onset": "across c", "lowest_plasmon_eV": 10.74, "interband_onset_eV": null, "reflectance_percent": {"450 nm": 47, "550 nm": 51, "633 nm": 59, "650 nm": 58}, "permittivity_at_633_nm": {"ε1": -4.6, "ε2": 21}, "dip_in_reflectance": {"wavelength_nm": 420, "reflectance_percent": 42}, "interband_ε2": {"0.5 eV": 148, "0.75 eV": 77, "1 eV": 61, "1.25 eV": 31, "1.5 eV": 22, "2 eV": 20, "3 eV": 11, "5 eV": 10}, "plasmonic_quality_−ε1/ε2_at_633_nm": 0.22, "colour_CIELAB": {"L*": 77, "a*": 4, "b*": 6, "C*": 7}, "sunlight_absorbed_by_an_opaque_piece_percent": 40, "daylight_through_a_10_nm_film_percent": 29, "width_of_hyperbolic_range_eV": 0.0, "absorption_of_a_small_sphere_in_water_um2_per_um3": {"400 to 700 nm": 17, "700 to 1350 nm": 5.0}, "mean_interband_ε2_from_800_to_2500_nm": 60}, "ground_state": {"method": "r²SCAN", "program": "dft", "energy_above_hull_meV_per_atom": 153, "magnetic_order": "antiferromagnetic"}, "notes_on_the_results": {"notes": ["The free electrons' plasma energy is 2.27 eV (2.6 across c and 1.5 along c). The plasmon is given for light polarised across c, where the crystal conducts best. That polarisation's ε₁ first rises through zero at 0.18 eV, but with an ε₂ of 120 that is too damped to count as a plasmon. The lowest zero that is sharp, or has little loss, is the plasmon at 10.74 eV.", "Up to 8 eV, the mean ε₂ of the transitions between bands has a local peak of 152 at 0.5 eV. For light polarised across c, the ε₂ of the transitions between bands is already over 1 at 0.3 eV, the lowest energy that is looked at, so no onset is given. A clear window, in which it stays under 1 just above the plasmon, is looked for only where the plasmon lies under 5 eV.", "At 633 nm, depending on the polarisation, it reflects 61% across c and 53% along c, a contrast of 8 points.", "The absorption of a small sphere of it in water has no strong, clear peak between 0.5 and 5 eV, but rises to 52 μm² per μm³ by 5 eV. The sphere's plasmon needs ε₁ near −3.5 and a small ε₂.", "From 2.14 eV to 2.92 eV, ε₁ is negative for one polarisation and positive for another, and that is the widest of several such stretches. But to count as hyperbolic it has to be larger in size than ε₂ in both, and no such range is 0.05 eV wide. Within that stretch it comes nearest at 2.36 eV, where ε is −4.5 + 16i across c and 2.8 + 9.4i along c."]}, "run_times": {"this_property": ["r²SCAN single point with independent-particle optics (8 atoms, 2,888 k-points, 106 bands, k·p interpolation between the k-points, spin-polarised): 70 s on 16 vCPUs (AMD EPYC)."]}}